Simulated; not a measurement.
{"material": "amorphous Ti₁O₁.₇₁N₀.₁₉ on InAs", "family": "amorphous insulators on silicon, germanium and other cubic channels", "design": {"channel": "InAs", "host": "Ti", "guest": null, "share": 0.4, "nitrogen": 0.1}, "what": "one periodic stack of amorphous Ti₁O₁.₇₁N₀.₁₉ and InAs(001), with two interfaces", "formula": "In48Ti55As40N12O104", "method": "A stack is periodic, with two abrupt interfaces on InAs(001), and has no native oxide, interlayer, hydrogen or fixed charge. Both of the channel's faces end in In. The insulator has just enough extra anions to take the electrons of the faces' cut bonds. The insulator was melted and quenched between the faces by the learned potential PET-MAD, with every mass set to 25 u, under restraints that keep the channel whole, its back bonds free of anions, the anions apart and the film unpolarised. Then r²SCAN relaxed it for up to about eight steps at one k-point, with the channel's inner planes held, and lined up the two sides by the potentials at their atoms. The insulator's edges are medians over 6 cells of the glass alone, which PET-MAD quenched and r²SCAN relaxed. They are from PBE0 with 1/ε∞ of exact exchange, in one snapshot of PET-MAD's zero-point and 300 K vibrations. The channel's edges are HSE06's at r²SCAN's lattice, with the valence edge raised as spin–orbit coupling raises r²SCAN's. The code is our DFT code, but for the channel's lattice and spin–orbit shift and the glass's ε∞, which are VASP's.", "check_against_measurements": {"summary": "This method failed its check, against internal photoemission from one group on 12 channels and photoemission from seven groups on silicon. Between channels, a change in the insulator's conduction edge over the channel's valence edge was 0.68 eV off (root mean square), where 0.5 was allowed and predicting no change gives 0.70. A change of insulator was 0.69 eV off for electrons, against 0.64, and 0.87 for holes, against 0.92. Without silica, both were about twice as far off as predicting no change. Against internal photoemission, the conduction edges of insulators other than silica lay 0.5 eV too low on silicon, on average, and 0.5 eV too high on germanium. Barriers for holes were 0.7 eV too high on average, and Al₂O₃'s and HfO₂'s on silicon 0.9 to 2.3 eV too high. Nine of the alloy channels weren't compared, SiGe among them. The channel's gap, which the barrier for electrons subtracts, is unchecked, as are the density, the permittivity and the bonds.", "properties": {}}, "caveats": ["The potential feels no long-range field, and it sets where the ions near the interface end up, and so the interface's dipole. Melting eight pairs again in r²SCAN moved their mean barriers by up to 0.7 eV, and the standard errors leave that out.", "A stack has a gap if r²SCAN gives it over 0.3 eV at its one k-point. The others are averaged in, and the mean is unsound if they are the majority.", "By our own rule, a cell is partly crystallised if its cations' strongest Bragg peak is over half a perfect crystal's. Glassy ones have 0.15 to 0.4 of it, and some lie between.", "The hybrid's gaps of these glasses can miss those of real films by about 2 eV either way. Silica's is 9.9 eV against a measured 8.9 (Afanas'ev and Stesmans, 2000)."], "this_stack": {"electron_barrier_ev": 1.905, "hole_barrier_ev": 1.769, "r2scan_gap_at_one_k_point_ev": 1.319}, "mean_of_all_stacks": {"electron_barrier_ev": 1.742, "hole_barrier_ev": 1.933, "percent_with_a_gap": 100.0}, "partly_crystallised": false, "strongest_bragg_peak_of_the_cations": 0.251, "mean_atom_of_the_channel_faces": {"bonds_to_insulator_anions": 2.25, "bonds_to_insulator_cations": 0.375, "bonds_along_the_face": 0.0, "share_with_under_four_bonds": 0.062}, "largest_force_left_ev_angstrom": 0.127, "quench_ps": 14.1, "structure_from_learned_potential": {"lattice_angstrom": [[12.219, 0.0, 0.0], [0.0, 12.219, 0.0], [0.0, 0.0, 32.988]], "sites_fractional": [["In", 0.982, 0.0128, 0.4602], ["In", 0.2931, 0.2669, 0.4646], ["In", 0.0085, 0.5065, 0.4634], ["In", 0.2356, 0.7551, 0.4666], ["In", 0.4802, 0.9577, 0.4673], ["In", 0.7551, 0.2536, 0.4702], ["In", 0.5037, 0.5119, 0.4484], ["In", 0.7672, 0.7688, 0.465], ["As", 0.1356, 0.3719, 0.4206], ["As", 0.3839, 0.1146, 0.4194], ["As", 0.1228, 0.8871, 0.4198], ["As", 0.3669, 0.643, 0.4152], ["As", 0.637, 0.3711, 0.4152], ["As", 0.8732, 0.1453, 0.4139], ["As", 0.6254, 0.8713, 0.418], ["As", 0.8794, 0.6289, 0.4174], ["In", 0.0097, 0.2586, 0.3701], ["In", 0.2518, 0.004, 0.3712], ["In", 0.0031, 0.7532, 0.3713], ["In", 0.2493, 0.5006, 0.3713], ["In", 0.5023, 0.2479, 0.371], ["In", 0.7521, 0.0046, 0.3715], ["In", 0.5027, 0.7533, 0.3689], ["In", 0.7571, 0.5041, 0.3703], ["As", 0.125, 0.125, 0.3241], ["As", 0.375, 0.375, 0.3241], ["As", 0.125, 0.625, 0.3241], ["As", 0.375, 0.875, 0.3241], ["As", 0.625, 0.125, 0.3241], ["As", 0.875, 0.375, 0.3241], ["As", 0.625, 0.625, 0.3241], ["As", 0.875, 0.875, 0.3241], ["In", 0.0, 0.0, 0.2778], ["In", 0.25, 0.25, 0.2778], ["In", 0.0, 0.5, 0.2778], ["In", 0.25, 0.75, 0.2778], ["In", 0.5, 0.0, 0.2778], ["In", 0.75, 0.25, 0.2778], ["In", 0.5, 0.5, 0.2778], ["In", 0.75, 0.75, 0.2778], ["As", 0.125, 0.375, 0.2315], ["As", 0.375, 0.125, 0.2315], ["As", 0.125, 0.875, 0.2315], ["As", 0.375, 0.625, 0.2315], ["As", 0.625, 0.375, 0.2315], ["As", 0.875, 0.125, 0.2315], ["As", 0.625, 0.875, 0.2315], ["As", 0.875, 0.625, 0.2315], ["In", 0.0, 0.25, 0.1852], ["In", 0.25, 0.0, 0.1852], ["In", 0.0, 0.75, 0.1852], ["In", 0.25, 0.5, 0.1852], ["In", 0.5, 0.25, 0.1852], ["In", 0.75, 0.0, 0.1852], ["In", 0.5, 0.75, 0.1852], ["In", 0.75, 0.5, 0.1852], ["As", 0.125, 0.125, 0.1389], ["As", 0.375, 0.375, 0.1389], ["As", 0.125, 0.625, 0.1389], ["As", 0.375, 0.875, 0.1389], ["As", 0.625, 0.125, 0.1389], ["As", 0.875, 0.375, 0.1389], ["As", 0.625, 0.625, 0.1389], ["As", 0.875, 0.875, 0.1389], ["In", 0.9974, 0.9991, 0.0935], ["In", 0.2388, 0.2624, 0.092], ["In", 0.999, 0.498, 0.0918], ["In", 0.2423, 0.7568, 0.0932], ["In", 0.4908, 0.0086, 0.0941], ["In", 0.7408, 0.2616, 0.0937], ["In", 0.4902, 0.5098, 0.0921], ["In", 0.7503, 0.752, 0.0935], ["As", 0.1165, 0.3798, 0.0402], ["As", 0.3621, 0.1331, 0.0461], ["As", 0.1115, 0.8685, 0.0445], ["As", 0.3575, 0.6305, 0.0461], ["As", 0.6158, 0.3862, 0.0451], ["As", 0.8763, 0.1381, 0.0523], ["As", 0.6215, 0.8838, 0.052], ["As", 0.8792, 0.6303, 0.047], ["In", 0.9983, 0.2357, 0.9972], ["In", 0.2053, 0.0307, 0.008], ["In", 0.0042, 0.7311, 0.9917], ["In", 0.2255, 0.5236, 0.9933], ["In", 0.4837, 0.2624, 0.0013], ["In", 0.725, 0.0384, 0.0141], ["In", 0.4866, 0.7675, 0.0095], ["In", 0.7268, 0.5365, 0.0052], ["O", 0.7999, 0.8663, 0.8796], ["Ti", 0.9613, 0.1582, 0.5669], ["O", 0.947, 0.6208, 0.9082], ["Ti", 0.6841, 0.2167, 0.5712], ["O", 0.1849, 0.7722, 0.7006], ["O", 0.6517, 0.5492, 0.8015], ["Ti", 0.9598, 0.9232, 0.708], ["O", 0.0237, 0.2232, 0.9028], ["O", 0.459, 0.8112, 0.5759], ["O", 0.5952, 0.6459, 0.9895], ["Ti", 0.331, 0.4724, 0.5894], ["Ti", 0.5014, 0.3532, 0.5186], ["O", 0.2461, 0.2984, 0.8671], ["O", 0.5509, 0.4909, 0.9334], ["O", 0.869, 0.2432, 0.8447], ["O", 0.437, 0.8723, 0.963], ["N", 0.6956, 0.7538, 0.6977], ["Ti", 0.396, 0.7414, 0.622], ["O", 0.0115, 0.5075, 0.5297], ["O", 0.239, 0.6904, 0.88], ["Ti", 0.096, 0.6049, 0.9073], ["Ti", 0.4367, 0.4036, 0.9262], ["O", 0.2233, 0.1172, 0.7375], ["Ti", 0.3836, 0.7325, 0.7822], ["Ti", 0.7829, 0.5043, 0.7779], ["O", 0.3882, 0.8263, 0.6729], ["O", 0.6833, 0.0557, 0.6629], ["Ti", 0.188, 0.2479, 0.5701], ["O", 0.8381, 0.6183, 0.7517], ["O", 0.4143, 0.0638, 0.8252], ["Ti", 0.559, 0.0942, 0.6927], ["O", 0.6751, 0.6291, 0.8767], ["O", 0.7535, 0.5766, 0.9436], ["O", 0.6474, 0.3183, 0.6102], ["Ti", 0.5034, 0.8666, 0.9157], ["Ti", 0.0524, 0.4281, 0.737], ["O", 0.9523, 0.9836, 0.9148], ["O", 0.2316, 0.7242, 0.7827], ["O", 0.6034, 0.1399, 0.9891], ["O", 0.593, 0.8264, 0.8529], ["Ti", 0.3765, 0.6336, 0.8759], ["N", 0.6449, 0.6743, 0.5792], ["Ti", 0.0851, 0.0665, 0.6439], ["O", 0.4584, 0.1583, 0.6583], ["O", 0.6436, 0.805, 0.9355], ["Ti", 0.6114, 0.633, 0.9331], ["N", 0.4499, 0.3882, 0.5688], ["O", 0.6455, 0.2853, 0.5231], ["O", 0.3347, 0.2083, 0.5914], ["O", 0.9566, 0.7718, 0.7167], ["O", 0.0475, 0.8026, 0.8724], ["O", 0.5703, 0.9302, 0.706], ["O", 0.1147, 0.1242, 0.589], ["O", 0.0087, 0.0837, 0.6951], ["O", 0.621, 0.2044, 0.7192], ["Ti", 0.733, 0.8859, 0.8257], ["O", 0.4952, 0.2574, 0.9356], ["O", 0.7786, 0.4661, 0.5635], ["O", 0.3509, 0.2666, 0.7886], ["Ti", 0.8224, 0.5601, 0.8896], ["O", 0.8787, 0.2774, 0.9568], ["O", 0.8142, 0.9175, 0.7309], ["O", 0.377, 0.3854, 0.6402], ["Ti", 0.5201, 0.785, 0.6995], ["Ti", 0.4255, 0.1037, 0.5487], ["O", 0.8369, 0.2576, 0.5717], ["N", 0.9376, 0.4306, 0.7783], ["O", 0.3959, 0.8996, 0.8723], ["Ti", 0.0976, 0.0251, 0.7962], ["O", 0.5729, 0.5005, 0.5085], ["O", 0.9939, 0.3093, 0.7097], ["O", 0.8659, 0.9012, 0.4805], ["O", 0.438, 0.8706, 0.7867], ["N", 0.6899, 0.8539, 0.6217], ["N", 0.0967, 0.1107, 0.9711], ["Ti", 0.9492, 0.91, 0.864], ["O", 0.0212, 0.7383, 0.7948], ["Ti", 0.3176, 0.1389, 0.6906], ["Ti", 0.9297, 0.2717, 0.7984], ["O", 0.3593, 0.5995, 0.6145], ["O", 0.732, 0.0921, 0.4921], ["Ti", 0.2371, 0.3511, 0.6637], ["Ti", 0.7451, 0.289, 0.7203], ["O", 0.5518, 0.0132, 0.9065], ["O", 0.735, 0.0157, 0.9517], ["O", 0.8742, 0.9039, 0.5668], ["O", 0.6862, 0.8649, 0.5233], ["N", 0.1917, 0.3867, 0.6048], ["N", 0.4496, 0.6575, 0.8254], ["Ti", 0.8486, 0.2708, 0.9034], ["Ti", 0.795, 0.7607, 0.74], ["O", 0.8243, 0.2332, 0.7612], ["O", 0.0316, 0.2904, 0.556], ["O", 0.5326, 0.6924, 0.653], ["O", 0.9449, 0.0789, 0.521], ["Ti", 0.6856, 0.566, 0.5392], ["O", 0.3039, 0.0023, 0.5549], ["O", 0.9356, 0.4323, 0.6132], ["O", 0.8708, 0.8165, 0.9689], ["Ti", 0.1117, 0.3355, 0.8835], ["N", 0.1292, 0.6426, 0.962], ["Ti", 0.0982, 0.7336, 0.742], ["Ti", 0.0692, 0.0793, 0.9169], ["Ti", 0.779, 0.8806, 0.9354], ["O", 0.2618, 0.5304, 0.5431], ["O", 0.5377, 0.1594, 0.5823], ["N", 0.2197, 0.1182, 0.8148], ["Ti", 0.6108, 0.1309, 0.9321], ["O", 0.4321, 0.2096, 0.5105], ["Ti", 0.7176, 0.9134, 0.6794], ["Ti", 0.2301, 0.8707, 0.6593], ["O", 0.3222, 0.2855, 0.7016], ["O", 0.0628, 0.9313, 0.7515], ["O", 0.9386, 0.0816, 0.6166], ["O", 0.3527, 0.4152, 0.971], ["N", 0.0901, 0.5893, 0.8423], ["O", 0.4238, 0.0843, 0.7287], ["Ti", 0.9887, 0.5846, 0.8028], ["O", 0.4644, 0.6965, 0.7378], ["O", 0.0269, 0.0316, 0.8439], ["O", 0.7616, 0.6385, 0.5042], ["Ti", 0.7792, 0.4134, 0.6251], ["O", 0.7426, 0.0667, 0.5732], ["Ti", 0.2116, 0.273, 0.8123], ["Ti", 0.1393, 0.7353, 0.8339], ["O", 0.8336, 0.4156, 0.8932], ["Ti", 0.074, 0.481, 0.6226], ["Ti", 0.7895, 0.9845, 0.5209], ["O", 0.364, 0.8487, 0.4942], ["Ti", 0.4603, 0.2767, 0.6119], ["O", 0.0751, 0.5832, 0.747], ["O", 0.7135, 0.2044, 0.9051], ["O", 0.2155, 0.2407, 0.5189], ["O", 0.7945, 0.3301, 0.6692], ["O", 0.4041, 0.3944, 0.4771], ["O", 0.8655, 0.9207, 0.66], ["Ti", 0.6101, 0.6687, 0.8277], ["O", 0.2495, 0.0254, 0.6581], ["O", 0.8558, 0.5732, 0.832], ["Ti", 0.1442, 0.6147, 0.5395], ["O", 0.713, 0.4201, 0.7409], ["O", 0.8746, 0.3632, 0.4938], ["O", 0.7388, 0.5478, 0.643], ["O", 0.0269, 0.1564, 0.775], ["O", 0.1162, 0.4575, 0.915], ["Ti", 0.0812, 0.1954, 0.7224], ["Ti", 0.3508, 0.1262, 0.7779], ["O", 0.1255, 0.6265, 0.482], ["Ti", 0.2815, 0.9975, 0.8543], ["O", 0.1608, 0.2098, 0.6666], ["O", 0.2067, 0.0338, 0.8994], ["O", 0.069, 0.327, 0.8312], ["O", 0.1522, 0.3367, 0.7585], ["O", 0.2031, 0.7602, 0.5341], ["Ti", 0.3174, 0.8595, 0.5513], ["Ti", 0.6775, 0.6876, 0.6376], ["O", 0.8733, 0.9116, 0.8135], ["O", 0.0977, 0.604, 0.5957], ["O", 0.4716, 0.6981, 0.9122], ["O", 0.1971, 0.9091, 0.8237], ["N", 0.2661, 0.8146, 0.6097], ["Ti", 0.9146, 0.3969, 0.5448], ["O", 0.7056, 0.7652, 0.7904], ["O", 0.6403, 0.9952, 0.812], ["Ti", 0.6193, 0.8218, 0.5708], ["O", 0.509, 0.0016, 0.5264], ["Ti", 0.8222, 0.9708, 0.6075], ["Ti", 0.5072, 0.9394, 0.8279], ["O", 0.3707, 0.4889, 0.8869], ["O", 0.0758, 0.921, 0.6559], ["O", 0.1315, 0.4579, 0.6774]]}, "structure_after_r2scan": {"lattice_angstrom": [[12.219, 0.0, 0.0], [0.0, 12.219, 0.0], [0.0, 0.0, 32.988]], "sites_fractional": [["In", 0.984, 0.0031, 0.459], ["In", 0.2934, 0.2592, 0.4628], ["In", 0.0052, 0.4969, 0.4642], ["In", 0.236, 0.7434, 0.4664], ["In", 0.4812, 0.9497, 0.4659], ["In", 0.7596, 0.247, 0.4696], ["In", 0.5042, 0.5049, 0.4493], ["In", 0.7675, 0.7596, 0.4647], ["As", 0.1356, 0.3678, 0.4206], ["As", 0.3862, 0.1082, 0.4184], ["As", 0.126, 0.8802, 0.4195], ["As", 0.3687, 0.6357, 0.4152], ["As", 0.639, 0.3676, 0.4153], ["As", 0.8759, 0.1388, 0.4136], ["As", 0.6279, 0.8658, 0.4174], ["As", 0.8816, 0.6232, 0.4172], ["In", 0.0086, 0.257, 0.3703], ["In", 0.2507, 0.0018, 0.371], ["In", 0.0022, 0.7513, 0.3716], ["In", 0.2475, 0.4976, 0.3715], ["In", 0.502, 0.247, 0.3715], ["In", 0.7505, 0.0024, 0.3718], ["In", 0.5012, 0.7512, 0.3692], ["In", 0.7555, 0.5027, 0.3705], ["As", 0.125, 0.125, 0.3241], ["As", 0.375, 0.375, 0.3241], ["As", 0.125, 0.625, 0.3241], ["As", 0.375, 0.875, 0.3241], ["As", 0.625, 0.125, 0.3241], ["As", 0.875, 0.375, 0.3241], ["As", 0.625, 0.625, 0.3241], ["As", 0.875, 0.875, 0.3241], ["In", 0.0, 0.0, 0.2778], ["In", 0.25, 0.25, 0.2778], ["In", 0.0, 0.5, 0.2778], ["In", 0.25, 0.75, 0.2778], ["In", 0.5, 0.0, 0.2778], ["In", 0.75, 0.25, 0.2778], ["In", 0.5, 0.5, 0.2778], ["In", 0.75, 0.75, 0.2778], ["As", 0.125, 0.375, 0.2315], ["As", 0.375, 0.125, 0.2315], ["As", 0.125, 0.875, 0.2315], ["As", 0.375, 0.625, 0.2315], ["As", 0.625, 0.375, 0.2315], ["As", 0.875, 0.125, 0.2315], ["As", 0.625, 0.875, 0.2315], ["As", 0.875, 0.625, 0.2315], ["In", 0.0, 0.25, 0.1852], ["In", 0.25, 0.0, 0.1852], ["In", 0.0, 0.75, 0.1852], ["In", 0.25, 0.5, 0.1852], ["In", 0.5, 0.25, 0.1852], ["In", 0.75, 0.0, 0.1852], ["In", 0.5, 0.75, 0.1852], ["In", 0.75, 0.5, 0.1852], ["As", 0.125, 0.125, 0.1389], ["As", 0.375, 0.375, 0.1389], ["As", 0.125, 0.625, 0.1389], ["As", 0.375, 0.875, 0.1389], ["As", 0.625, 0.125, 0.1389], ["As", 0.875, 0.375, 0.1389], ["As", 0.625, 0.625, 0.1389], ["As", 0.875, 0.875, 0.1389], ["In", 0.0004, 0.9963, 0.0931], ["In", 0.2419, 0.259, 0.0912], ["In", 0.001, 0.4963, 0.0914], ["In", 0.2456, 0.7532, 0.0924], ["In", 0.4947, 0.005, 0.0936], ["In", 0.7437, 0.2586, 0.0932], ["In", 0.4934, 0.5066, 0.0914], ["In", 0.7523, 0.7502, 0.0931], ["As", 0.1191, 0.3767, 0.0394], ["As", 0.3673, 0.1301, 0.0453], ["As", 0.1141, 0.8653, 0.0436], ["As", 0.3612, 0.6267, 0.0448], ["As", 0.619, 0.3823, 0.0441], ["As", 0.8803, 0.1353, 0.0518], ["As", 0.6257, 0.8823, 0.0503], ["As", 0.8823, 0.6293, 0.0463], ["In", 0.0042, 0.2286, 0.9963], ["In", 0.2139, 0.0244, 0.007], ["In", 0.0086, 0.7277, 0.9908], ["In", 0.2307, 0.5179, 0.9924], ["In", 0.4869, 0.2597, 0.9998], ["In", 0.7301, 0.0371, 0.0123], ["In", 0.4915, 0.7638, 0.0082], ["In", 0.731, 0.5319, 0.0046], ["O", 0.8057, 0.8633, 0.879], ["Ti", 0.9657, 0.1439, 0.5653], ["O", 0.9514, 0.6131, 0.9069], ["Ti", 0.6893, 0.2061, 0.5694], ["O", 0.1876, 0.7582, 0.6989], ["O", 0.6539, 0.549, 0.7998], ["Ti", 0.9652, 0.9119, 0.7062], ["O", 0.0318, 0.2193, 0.9016], ["O", 0.4638, 0.8022, 0.5746], ["O", 0.6005, 0.6416, 0.9886], ["Ti", 0.3343, 0.4607, 0.5874], ["Ti", 0.5033, 0.3397, 0.5176], ["O", 0.2491, 0.2904, 0.8648], ["O", 0.5558, 0.4843, 0.9334], ["O", 0.8741, 0.2308, 0.8437], ["O", 0.4383, 0.8662, 0.9615], ["N", 0.7016, 0.7418, 0.6966], ["Ti", 0.4012, 0.7313, 0.6203], ["O", 0.0159, 0.4953, 0.5305], ["O", 0.2411, 0.6797, 0.8792], ["Ti", 0.1021, 0.5988, 0.9068], ["Ti", 0.4416, 0.3977, 0.9249], ["O", 0.2274, 0.1041, 0.7358], ["Ti", 0.3863, 0.7221, 0.7809], ["Ti", 0.7831, 0.4948, 0.7785], ["O", 0.3909, 0.8144, 0.6717], ["O", 0.6875, 0.0439, 0.6621], ["Ti", 0.187, 0.2373, 0.5682], ["O", 0.8418, 0.6045, 0.7505], ["O", 0.4206, 0.0538, 0.8234], ["Ti", 0.5633, 0.0805, 0.6919], ["O", 0.6811, 0.621, 0.876], ["O", 0.7576, 0.5689, 0.9429], ["O", 0.664, 0.3075, 0.6085], ["Ti", 0.5061, 0.8617, 0.9144], ["Ti", 0.0536, 0.4167, 0.7361], ["O", 0.9637, 0.9815, 0.9146], ["O", 0.2338, 0.7141, 0.7818], ["O", 0.6084, 0.1385, 0.9876], ["O", 0.6004, 0.8207, 0.8516], ["Ti", 0.38, 0.6259, 0.8751], ["N", 0.6481, 0.6631, 0.5785], ["Ti", 0.0884, 0.0554, 0.6423], ["O", 0.4634, 0.1461, 0.657], ["O", 0.6453, 0.7978, 0.9342], ["Ti", 0.6148, 0.6265, 0.9325], ["N", 0.4516, 0.3733, 0.5679], ["O", 0.6491, 0.2766, 0.5214], ["O", 0.3344, 0.1924, 0.5909], ["O", 0.9614, 0.7591, 0.715], ["O", 0.0508, 0.7957, 0.8707], ["O", 0.574, 0.9176, 0.7041], ["O", 0.1184, 0.1109, 0.5875], ["O", 0.0134, 0.0703, 0.6939], ["O", 0.6234, 0.1901, 0.7195], ["Ti", 0.741, 0.8821, 0.8243], ["O", 0.4983, 0.2512, 0.9339], ["O", 0.7841, 0.4552, 0.5625], ["O", 0.3541, 0.2558, 0.7865], ["Ti", 0.8277, 0.5503, 0.8895], ["O", 0.8819, 0.2592, 0.9556], ["O", 0.8195, 0.9051, 0.7296], ["O", 0.3762, 0.3742, 0.6383], ["Ti", 0.5216, 0.7719, 0.6986], ["Ti", 0.4293, 0.092, 0.5468], ["O", 0.8421, 0.2428, 0.5659], ["N", 0.9415, 0.4177, 0.7768], ["O", 0.4027, 0.8902, 0.8701], ["Ti", 0.1029, 0.0118, 0.7954], ["O", 0.5718, 0.4899, 0.5092], ["O", 0.9987, 0.2976, 0.7078], ["O", 0.868, 0.8918, 0.4789], ["O", 0.4418, 0.8607, 0.7836], ["N", 0.6932, 0.8421, 0.621], ["N", 0.1078, 0.1083, 0.9703], ["Ti", 0.9555, 0.9067, 0.8646], ["O", 0.023, 0.7263, 0.7936], ["Ti", 0.3203, 0.1254, 0.6893], ["Ti", 0.9349, 0.259, 0.7973], ["O", 0.3688, 0.5895, 0.6103], ["O", 0.7366, 0.0833, 0.4914], ["Ti", 0.2382, 0.3393, 0.6619], ["Ti", 0.7465, 0.2759, 0.7214], ["O", 0.5543, 0.0078, 0.9062], ["O", 0.7401, 0.0096, 0.9503], ["O", 0.875, 0.8915, 0.5659], ["O", 0.6897, 0.8529, 0.5216], ["N", 0.1921, 0.3743, 0.6031], ["N", 0.4534, 0.6534, 0.8249], ["Ti", 0.8533, 0.2595, 0.9023], ["Ti", 0.8015, 0.7487, 0.7389], ["O", 0.8324, 0.2159, 0.7593], ["O", 0.0356, 0.2775, 0.5541], ["O", 0.5356, 0.6805, 0.6525], ["O", 0.9496, 0.0644, 0.5197], ["Ti", 0.6874, 0.5529, 0.5388], ["O", 0.3072, 0.9917, 0.5518], ["O", 0.9394, 0.4156, 0.6119], ["O", 0.8742, 0.8092, 0.9669], ["Ti", 0.1164, 0.3321, 0.881], ["N", 0.1314, 0.6361, 0.9614], ["Ti", 0.1018, 0.7222, 0.7405], ["Ti", 0.0799, 0.0771, 0.9163], ["Ti", 0.7793, 0.8729, 0.9345], ["O", 0.2632, 0.5148, 0.5407], ["O", 0.5406, 0.1529, 0.5804], ["N", 0.2246, 0.1076, 0.8134], ["Ti", 0.6124, 0.1278, 0.9308], ["O", 0.436, 0.1965, 0.5083], ["Ti", 0.7223, 0.9009, 0.6788], ["Ti", 0.2339, 0.8586, 0.6579], ["O", 0.3243, 0.2712, 0.6996], ["O", 0.0672, 0.917, 0.7504], ["O", 0.9418, 0.0705, 0.6153], ["O", 0.3571, 0.409, 0.9694], ["N", 0.0939, 0.5788, 0.8404], ["O", 0.4264, 0.0704, 0.7271], ["Ti", 0.9907, 0.5734, 0.8015], ["O", 0.4666, 0.6829, 0.7368], ["O", 0.0356, 0.0248, 0.8433], ["O", 0.7583, 0.6257, 0.5025], ["Ti", 0.7846, 0.4021, 0.6257], ["O", 0.7444, 0.0545, 0.5723], ["Ti", 0.2148, 0.2619, 0.8101], ["Ti", 0.141, 0.7255, 0.8323], ["O", 0.8439, 0.4056, 0.8937], ["Ti", 0.0773, 0.4696, 0.621], ["Ti", 0.7916, 0.9739, 0.5198], ["O", 0.3675, 0.8387, 0.4922], ["Ti", 0.4541, 0.2588, 0.6111], ["O", 0.0779, 0.5714, 0.7457], ["O", 0.7153, 0.1981, 0.9027], ["O", 0.2203, 0.2291, 0.5175], ["O", 0.797, 0.3237, 0.6715], ["O", 0.4066, 0.3833, 0.4758], ["O", 0.8696, 0.9097, 0.659], ["Ti", 0.6152, 0.6658, 0.8281], ["O", 0.2531, 0.0133, 0.656], ["O", 0.8579, 0.5563, 0.8311], ["Ti", 0.1476, 0.6025, 0.5393], ["O", 0.7115, 0.4025, 0.7448], ["O", 0.8808, 0.36, 0.4911], ["O", 0.7441, 0.5382, 0.6422], ["O", 0.0334, 0.1445, 0.7739], ["O", 0.1266, 0.4527, 0.9139], ["Ti", 0.085, 0.1844, 0.7212], ["Ti", 0.3554, 0.1153, 0.7763], ["O", 0.1221, 0.6183, 0.482], ["Ti", 0.2873, 0.9895, 0.8528], ["O", 0.1623, 0.1974, 0.6649], ["O", 0.2156, 0.0277, 0.8984], ["O", 0.0725, 0.3178, 0.829], ["O", 0.1552, 0.3243, 0.7567], ["O", 0.2116, 0.7467, 0.5329], ["Ti", 0.3239, 0.8488, 0.5492], ["Ti", 0.6814, 0.6757, 0.6373], ["O", 0.8809, 0.9116, 0.8133], ["O", 0.103, 0.5942, 0.5951], ["O", 0.4758, 0.6905, 0.911], ["O", 0.2033, 0.8993, 0.8224], ["N", 0.2703, 0.8034, 0.6082], ["Ti", 0.9174, 0.3855, 0.5439], ["O", 0.7168, 0.7593, 0.79], ["O", 0.6438, 0.986, 0.8087], ["Ti", 0.6249, 0.8097, 0.5698], ["O", 0.5142, 0.9907, 0.5252], ["Ti", 0.8242, 0.9591, 0.6066], ["Ti", 0.5114, 0.9285, 0.825], ["O", 0.377, 0.4806, 0.8847], ["O", 0.0796, 0.9085, 0.6543], ["O", 0.1344, 0.4471, 0.6751]]}, "definitions": "The barrier for holes is the channel's valence edge less the insulator's, and that for electrons is the insulator's conduction edge less the channel's. By our own rule, the glass's valence edge passes over one filled level for every 20 anions, which in oxides usually puts it 0.2 to 0.7 eV under the highest, and with nitrogen can put it further. Its conduction edge passes over up to as many empty levels that are spread over fewer than ten atoms.", "run_times": ["r²SCAN and HSE06 on the channel's crystal in our DFT code (8 atoms): 52 s on 16 vCPUs (AMD EPYC).", "melt, quench and vibrations of the glass with PET-MAD, 6 runs (105 atoms): 2,280 to 2,873 s each on 4 vCPUs (AMD EPYC).", "r²SCAN relaxation of the glass in our DFT code, 6 runs (105 atoms): 161 to 489 s each on 16 vCPUs (AMD EPYC).", "levels of the glass in our DFT code, once with HSE06 and twice with dielectric-dependent PBE0, 6 runs (105 atoms): 326 to 529 s each on 16 vCPUs (AMD EPYC, Intel Xeon).", "melt and quench of the insulator on the channel with PET-MAD, 10 runs (259 atoms): 923 to 1,930 s each on 16 vCPUs (AMD EPYC).", "r²SCAN relaxation of the stack in our DFT code, 10 runs (259 atoms): 457 to 975 s each on 16 vCPUs (Intel Xeon)."]}